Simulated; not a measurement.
{"formula": "AgBS2", "space_group": "R3c", "property": "point defect", "of": {"defect": "interstitial H"}, "method": {"name": "DD-RSH-CAM supercell at one k-point, with the atoms held where r²SCAN left them after a search in PBEsol, and corrected for its size", "program": "VASP 6.6.1, with our DFT code for the band gap and the permittivities, and pydefect 0.10.1 for the correction", "known_error": "Hydrogen's levels were 0.13 eV from measured ones on average in eight semiconductors, though in wide gaps it came out deep where a shallow state is also seen."}, "notes": ["Charges from +1 to −1 were calculated, in a supercell of 48 atoms whose images lie 10.2 Å apart. There, at one mean-value k-point, away from Γ, VASP relaxed twelve defect structures with PBEsol, and then, with r²SCAN, the best at each charge that the defect held. A relaxation stops, often at its first step in the second functional, once it is predicted to gain under 4 meV more in the first or 8 meV in the second, and that gain is counted. One that runs out of steps may have up to 50 meV left. The size correction (after Kumagai and Oba) uses a static permittivity of 5.0 to 7.4 by axis.", "Only its likeliest places were calculated, so a lower one may have been missed. Only the nearest neighbours are listed, so longer bonds may be left out.", "The remaining notes are on the crystal's structure and ground state.", "r²SCAN puts Cu's and Ag's filled d levels too high, so such a compound's gap is typically 0.6 to 1.1 eV too narrow, and can close."], "caution": "Some of these results are doubtful; see the notes after them.", "values": {"host_band_gap_eV": 3.86, "stable_charges": [1, -1], "transition_levels": [{"charges": "+1/-1", "above_valence_band_eV": 1.71, "below_conduction_band_eV": 2.15}]}, "structure": {"cell": {"a": 15.517, "c": 7.322}, "sites": [["Ag", "18b", 0.0131, 0.4686, 0], ["B", "18b", 0.021, 0.1208, 0.6265], ["S", "18b", 0.0429, 0.2461, 0.6417], ["S", "18b", 0.131, 0.0229, 0.1217]], "relaxed_in": "r²SCAN", "starting_structure": "a guess, made by putting other elements into another crystal's structure, and relaxing or resizing it with learned potentials"}, "ground_state": {"method": "r²SCAN", "program": "our DFT code", "energy_above_hull_meV_per_atom": 0, "magnetic_order": "none"}, "notes_on_the_results": {"notes": ["VASP then ran DD-RSH-CAM on three of the defect's structures and on the perfect cell, with the atoms held. Those are the states that were stable in r²SCAN or might become so, and the hybrid hasn't tested any other charge. The valence-band top is the perfect cell's highest level, moved by r²SCAN's step from its k-point to the true top, and the gap of 3.9 eV is DD-RSH-CAM's by our DFT code. DD-RSH-CAM's share of exact exchange falls from 100% at short range to 20% at long range, which is the inverse of the crystal's electronic permittivity, and is half way between at 0.4 Å.", "As the Fermi level rises through the gap, the defect's charge goes from +1 to −1. (+1/−1) lies 1.71 eV above the valence-band top and 2.15 eV below the conduction-band bottom. It takes more than one electron at once (negative U), and there the charge 0 lies 0.89 eV higher.", "Counting from the valence-band top, the study from r²SCAN's energies, in HSE06's gap of 3.0 eV, has (+1/−1) at 1.18 eV. That puts (+1/−1) 1.85 eV below HSE06's conduction-band bottom.", "At a charge of +1, it has 1 S at 1.37 Å, and one Ag atom has moved 0.9 Å away from it. At a charge of −1, it has 1 B at 1.20 Å.", "At a charge of −1 at least one starting structure didn't settle, or rearranged the whole cell, and is left out.", "The remaining notes are on the crystal's structure and ground state.", "Only estimates put some other structures of this formula higher, so one may still be lower. They rest partly on stored DFT results in our DFT code's r²SCAN+rVV10, shifted by a fit to the scale of our DFT code's r²SCAN, and partly on a structure that a learned potential relaxed, and DFT didn't."]}, "run_times": {"this_property": ["Our DFT code, r²SCAN DFPT permittivity and Born charges with their ground state (24 atoms, 32 k-points, further k-points of its own for the field's response): 28 s on 16 vCPUs (AMD EPYC).", "Our DFT code, RPA@r²SCAN dielectric matrix at one q-point with its ground state (24 atoms, 2 k-points, 2,123 empty bands, 100 eV screening cutoff): 2.3 min on 16 vCPUs (Intel Xeon).", "Our DFT code, DD-RSH-CAM single point (24 atoms, 28 k-points): 3.1 min on 16 vCPUs (Intel Xeon).", "Our DFT code, DD-RSH-CAM's screened stand-in single point with band energies (24 atoms, 28 k-points, bands at 2 k-points): 3.6 min on 16 vCPUs (Intel Xeon).", "Our DFT code, r²SCAN single point (24 atoms, 28 k-points): 29 s on 4 vCPUs (Intel Xeon).", "Our DFT code, HSE06 single point with band energies (24 atoms, 28 k-points, bands at 2 k-points): 3.8 min on 16 vCPUs (AMD EPYC).", "Our DFT code, r²SCAN single point with band energies (24 atoms, 54 k-points, bands at 4 k-points): 52 s on 4 vCPUs (Intel Xeon).", "Our DFT code, r²SCAN DFPT Γ-point phonons, permittivity and Born charges with their ground state (24 atoms, 32 k-points, further k-points of its own for the field's response): 95 s on 16 vCPUs (AMD EPYC).", "pydefect, finite-size charge corrections, 23 runs: 2 to 3 s each on 4 vCPUs, summing to 52 s.", "Its runs, timed or not, include those on the perfect crystal, and the semilocal search for the defect's structures."]}}